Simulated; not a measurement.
{"formula": "CaS", "space_group": "Fm-3m", "property": "point defect", "of": {"defect": "interstitial Li"}, "method": {"name": "r²SCAN supercell at one k-point, searched from several starting structures in PBEsol, corrected for its size, and set against HSE06's band edges", "program": "VASP 6.6.1, with our DFT code for the band edges and the permittivity, and pydefect 0.10.1 for the correction", "known_error": "This sort of defect wasn't checked systematically, but donors' levels deeper than 0.1 eV were 0.4 eV from measured ones on average, and anion vacancies' 0.6 eV; formation energies were 0.5 eV off for Schottky and Frenkel pairs, nearly all in halides, and a like calculation of neutral oxygen vacancies was 0.8 eV off."}, "notes": ["Charges from +1 to −1 were calculated, in a supercell of 54 atoms whose images lie 12.1 Å apart. There, at one mean-value k-point, away from Γ, VASP relaxed four defect structures with PBEsol, and then, with r²SCAN, the best at each charge that the defect held. A relaxation stops, often at its first step in the second functional, once it is predicted to gain under 4 meV more in the first or 8 meV in the second, and that gain is counted. One that runs out of steps may have up to 50 meV left. The size correction (after Kumagai and Oba) uses a static permittivity of 10.8.", "The remaining notes are on the crystal's structure and ground state.", "The gap in r²SCAN is typically 20 to 30% too narrow, by our tests."], "caution": "Some of these results are doubtful; see the notes after them.", "values": {"host_band_gap_eV": 3.42, "stable_charges": [1, 0], "transition_levels": [{"charges": "+1/0", "above_valence_band_eV": 3.37, "below_conduction_band_eV": 0.05, "kind": "shallow donor"}], "formation_energy_with_fermi_level_at_valence_band_top_eV": {"+1": -1.92, "0": 1.45}, "formation_energy_with_fermi_level_in_mid_gap_eV": -0.21, "growth_for_these_energies": {"favours_the_defect": "most", "chemical_potentials_from_elements_at_0_K_eV": {"Li": 0.0}, "in_equilibrium_with": ["elemental Li"]}}, "structure": {"cell": {"a": 5.696}, "sites": [["Ca", "4a", 0, 0, 0], ["S", "4b", 0.5, 0.5, 0.5]], "relaxed_in": "r²SCAN", "starting_structure": "a measured one from the Crystallography Open Database"}, "ground_state": {"method": "r²SCAN", "program": "our DFT code", "energy_above_hull_meV_per_atom": 0, "magnetic_order": "none"}, "notes_on_the_results": {"notes": ["Aligned by the mean electrostatic potential, HSE06's valence-band top lies 0.39 eV below r²SCAN's, and its conduction-band bottom 0.22 eV above r²SCAN's, whose gap is 2.81 eV with the supercell's settings. Unless it is said below, a deep level stays put while those edges move, so its depth changes by that edge's shift.", "The level (+1/0) is shallow: no deeper state of its electron was found by a search that began in PBEsol, and a hydrogen-like model with a calculated band mass of 0.42 free-electron masses binds it by roughly 0.05 eV.", "At a charge of +1, it has 4 S at 2.37 Å and 4 Ca at 2.70 Å.", "With the Fermi level less than 1.92 eV above the valence-band top its energy is below zero, so it would form until it had pushed the Fermi level back.", "Only the nearest neighbours are listed, so longer bonds may be left out. HSE06 often makes so wide a gap too narrow, by a few tenths of an eV or, in the widest, by over 2 eV, so levels may lie further from one edge or both than is given, and one just inside the true gap may be missed. The edges' error also passes into the formation energies of charged states, and of those with a shallow or localised carrier."]}, "run_times": {"this_property": ["Our DFT code, r²SCAN single point (2 atoms, 6×6×6 k-mesh): 4 s on 4 vCPUs (AMD EPYC).", "Our DFT code, HSE06 single point (2 atoms, 6×6×6 k-mesh): 4 s on 16 vCPUs (AMD EPYC).", "Our DFT code, r²SCAN single point with band energies (2 atoms, 7×7×7 k-mesh, bands at 4 k-points): 4 s on 4 vCPUs (AMD EPYC).", "Our DFT code, r²SCAN DFPT Γ-point phonons, permittivity and Born charges with their ground state (2 atoms, 6×6×6 k-mesh, further k-points of its own for the field's response): 8 s on 4 vCPUs (AMD EPYC).", "pydefect, finite-size charge corrections, 4 runs: 2 to 3 s each on 4 vCPUs (AMD EPYC), summing to 9 s.", "Its runs, timed or not, include those on the perfect crystal, and any on an element, but not those behind its hull of competing phases."]}}